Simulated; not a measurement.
{"formula": "K2TlAs", "space_group": "P2_1/m", "property": "band gap under pressure", "method": {"name": "r²SCAN+rVV10, from cells of slightly less and more volume with the shape and atoms relaxed, at 0 K", "program": "dft", "known_error": "In our tests of r²SCAN on nine mostly stiff crystals without moments, the gap's dE/d ln V was on average 1.0 eV from the measured one and its dE/dP 7 meV per GPa, though a soft crystal's error per GPa can be many times that."}, "notes": ["The slopes leave out spin–orbit coupling, which can change them.", "The remaining notes are on the crystal's structure and ground state.", "Without spin–orbit coupling, a narrow gap in r²SCAN+rVV10 of a compound of Sb, Te, Hg or Tl can be too wide as well as too narrow."], "caution": "Some of these results are doubtful; see the notes after them.", "structure": {"cell": {"a": 6.92, "b": 4.406, "c": 9.639, "beta": 109.54}, "sites": [["K", "2e", 0.1989, 0.25, 0.4179], ["K", "2e", 0.7465, 0.25, 0.9337], ["Tl", "2e", 0.6387, 0.25, 0.2758], ["As", "2e", 0.1499, 0.25, 0.7848]], "relaxed_in": "r²SCAN+rVV10", "starting_structure": "a calculated one from the Alexandria database"}, "values": {"gap_slope_with_pressure_meV_per_GPa": 62.2, "gap_slope_with_log_volume_eV": -1.07, "least_direct_gap_slope_with_log_volume_eV": -0.78, "hydrostatic_bulk_modulus_GPa": 17.3}, "ground_state": {"method": "r²SCAN+rVV10", "program": "dft", "energy_above_hull_meV_per_atom": 0, "band_gap_eV": 0.68, "band_gap_with_spin_orbit_eV": 0.69, "magnetic_order": "none"}, "notes_on_the_results": {"notes": ["With 2% less and more volume (steps of 0.02 in ln V), and the shape and atoms relaxed, the pressure changes by +0.36 and −0.33 GPa, which is a bulk modulus of 17.3 GPa. Each 1% of volume changes a by 0.33%, b by 0.12% and c by 0.45%, and the angles too.", "The r²SCAN+rVV10 gap changes by +22 meV when squeezed and by −21 meV when stretched, so dE/d ln V is −1.07 eV and dE/dP is 62.2 meV per GPa.", "The least direct gap changes by +16 meV when squeezed and by −15 meV when stretched, so its dE/d ln V is −0.78 eV and its dE/dP is 44.9 meV per GPa.", "A slope of under 1 eV in the volume is within the method's error, so even its sign is unsure."]}, "run_times": {"this_property": ["r²SCAN+rVV10 relaxation in a fixed cell, 9 runs (8 atoms, 140 k-points): from 4 s (1 step) to 28 s (4 steps) on 16 vCPUs, summing to 1.7 min.", "r²SCAN+rVV10 single point with band energies, 3 runs (8 atoms, 96 k-points): from 4 s (bands at 52 k-points) to 7 s (bands at 47 k-points) on 16 vCPUs, summing to 17 s.", "Together these used 32 vCPU-minutes."]}}